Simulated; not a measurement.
{"formula": "TlSnF7", "space_group": "P2_1/c", "property": "refractive index and optical absorption", "method": {"name": "r²SCAN by independent particles, moved to HSE06's gap, without excitons, local fields, phonons or spin–orbit coupling", "program": "dft", "known_error": "In our tests on 54 crystals with direct gaps over 1.2 eV, it missed the refractive index measured below the gap by 3% on average, while Abbe numbers were about a quarter too high, and absorption near the edge was often only half the measured."}, "notes": ["If p, d or f levels of Tl form a band edge, spin–orbit coupling mixes them, which can brighten a weak or forbidden transition, though not one that parity forbids, and can shrink the spread between polarisations.", "The onsets rest on HSE06's gap, which is too narrow in such halides, and leave out excitons, which lower a real edge and so take back part of that error. In our tests on five, that gap lay from 1.5 eV under the measured edge of absorption to 0.3 above it.", "The remaining notes are on the crystal's structure and ground state.", "The gap of a halide in r²SCAN is typically 25 to 35% too narrow, by our tests."], "structure": {"cell": {"a": 8.75, "b": 5.446, "c": 11.926, "beta": 117.52}, "sites": [["Tl", "4e", 0.1855, 0.24, 0.2644], ["Sn", "4e", 0.271, 0.7391, 0.0428], ["F", "4e", 0.0183, 0.7441, 0.9505], ["F", "4e", 0.0394, 0.6051, 0.7297], ["F", "4e", 0.2646, 0.5463, 0.1819], ["F", "4e", 0.2642, 0.0755, 0.4574], ["F", "4e", 0.2827, 0.0315, 0.1436], ["F", "4e", 0.2922, 0.5618, 0.4137], ["F", "4e", 0.4764, 0.2071, 0.3666]], "relaxed_in": "r²SCAN", "starting_structure": "a calculated one from the Materials Project"}, "values": {"refractive_index_at_long_wavelengths": 1.57, "electronic_permittivity": 2.47, "refractive_index_at_589_nm": 1.59, "refractive_index_at_589_nm_by_polarisation": {"nearly perpendicular to the ab plane": 1.59, "along b": 1.59, "at 4° from a": 1.6}, "birefringence_at_long_wavelengths": 0.015, "birefringence_at_589_nm": 0.016, "abbe_number": 37, "onset_of_direct_absorption_at_1_per_μm_eV": 4.32, "onset_above_band_gap_eV": 0.13, "onset_of_direct_absorption_at_10_per_μm_eV": 5.2, "direct_absorption_at_589_nm_per_μm": 0, "efficiency_of_an_ideal_solar_cell_0.5_μm_thick_by_direct_absorption_percent": 0.0}, "ground_state": {"method": "r²SCAN", "program": "dft", "energy_above_hull_meV_per_atom": 0, "magnetic_order": "none"}, "notes_on_the_results": {"notes": ["Every transition is moved up by 1.30 eV, which makes the least direct gap 4.19 eV, as in HSE06. That is also its band gap.", "The transition across r²SCAN's least direct gap, at Γ, is weak: its Kane energy 2|p|²/m is 0.36 eV, as a mean over polarisations. The first transition at that point whose mean Kane energy is 1 eV or more lies 0.69 eV higher.", "Some polarisation reaches 1 per μm at 4.23 eV, and at 4.54 eV all of them do, a spread of 0.31 eV. The first polarisation lies nearly perpendicular to the ab plane and the last at 10° from a, 89° apart.", "Up to 11 eV, the mean ε₂, smoothed by 0.1 eV, has peaks of 1.0 at 5.7 eV, 1.1 at 7.2 eV and 1.6 at 9.7 eV."]}, "run_times": {"this_property": ["HSE06 single point with band energies (36 atoms, 30 k-points, bands at 7 k-points): 44 s on 32 vCPUs (AMD EPYC).", "r²SCAN single point with independent-particle optics (36 atoms, 36 k-points, 18-point k-mesh for the optics, 260 bands, k·p interpolation between the k-points): 50 s on 16 vCPUs (AMD EPYC).", "r²SCAN single point with independent-particle optics (36 atoms, 36 k-points, 1 k-point for the optics, 57 empty bands): 21 s on 16 vCPUs (AMD EPYC).", "Together these used 42 vCPU-minutes."]}}